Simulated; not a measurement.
{"material": "amorphous Sn₄₉Zn₂₆In₂₅ oxide", "nominal_atomic_percent": {"In": 9.56, "O": 61.76, "Sn": 18.74, "Zn": 9.94}, "how_its_cells_were_made": "The learned potential PET-MAD-S 1.6 cooled 6 melts of about 101 atoms (starting temperature 3400 to 3900 K) at 75 to 230 K/ps, with its pressure corrected to DFT's, to 45% of their starting temperature, and then to 300 K in a few ps. VASP, in r²SCAN+rVV10 without spin, then relaxed each glass's atoms and volume at 0 K. Springs kept the hot anions from pairing. So fast a quench leaves more disorder than a real glass has, and the composition may really crystallise or unmix.", "cell": "Number 3 of 6. One cell's values scatter about the glass's.", "atoms_in_the_cell": {"In": 10, "O": 63, "Sn": 19, "Zn": 10}, "structure": {"method": "A learned potential's quench, last relaxed in r²SCAN+rVV10 by our DFT code.", "cubic_cell_side_angstrom": 10.931, "positions_angstrom": {"In": [[8.44, 6.09, 9.91], [5.18, 0.28, 1.78], [0.39, 4.13, 2.8], [2.01, 7.44, 3.82], [6.14, 2.59, 4.49], [0.83, 0.26, 9.42], [2.81, 9.26, 0.72], [5.8, 8.23, 3.71], [8.48, 1.67, 2.4], [6.49, 6.35, 7.25]], "O": [[5.7, 7.17, 5.48], [2.36, 8.71, 5.57], [3.32, 3.09, 6.48], [1.41, 0.61, 4.89], [9.2, 6.67, 1.14], [2.11, 5.6, 10.79], [6.75, 6.52, 2.4], [9.22, 3.0, 5.92], [6.21, 9.25, 1.93], [6.62, 4.42, 8.7], [4.58, 1.47, 3.47], [7.99, 4.29, 0.22], [2.54, 10.09, 9.76], [9.53, 1.54, 0.56], [9.09, 9.53, 0.67], [2.72, 1.6, 8.62], [5.88, 10.05, 4.67], [4.08, 6.96, 3.25], [8.44, 2.04, 9.13], [1.62, 5.01, 8.13], [4.05, 7.57, 0.02], [8.1, 8.42, 3.69], [5.1, 4.62, 0.79], [1.02, 10.9, 0.9], [5.08, 7.13, 8.62], [9.56, 5.17, 3.46], [4.72, 5.2, 6.88], [10.5, 6.84, 9.71], [4.74, 9.84, 8.28], [6.35, 2.56, 6.61], [7.72, 5.02, 6.31], [2.48, 5.88, 5.25], [10.31, 2.33, 3.23], [0.73, 2.46, 6.85], [3.79, 4.25, 9.34], [4.93, 10.13, 10.88], [8.12, 7.32, 8.21], [7.32, 3.4, 2.86], [7.61, 9.73, 6.55], [3.54, 9.87, 2.57], [10.5, 8.41, 7.04], [0.91, 8.31, 1.0], [2.17, 3.25, 1.93], [7.6, 1.16, 4.27], [9.86, 10.86, 5.67], [0.66, 2.31, 10.06], [4.72, 4.07, 4.02], [10.9, 5.64, 6.21], [9.81, 10.52, 9.15], [10.62, 4.44, 0.76], [1.37, 10.54, 7.39], [2.17, 7.54, 8.35], [9.38, 10.74, 3.02], [3.97, 0.24, 6.13], [1.18, 6.06, 2.51], [6.98, 7.44, 10.79], [1.43, 3.36, 4.49], [3.7, 1.43, 0.5], [6.97, 1.03, 0.9], [7.31, 9.85, 9.33], [0.43, 8.9, 3.7], [9.45, 4.47, 8.77], [5.46, 2.04, 9.23]], "Sn": [[8.1, 5.06, 2.14], [0.39, 6.39, 0.65], [3.37, 6.26, 9.35], [4.42, 5.74, 4.96], [8.07, 3.39, 7.54], [0.37, 6.68, 7.89], [2.39, 1.27, 6.64], [0.62, 9.7, 5.62], [8.28, 0.32, 10.42], [1.59, 4.33, 6.22], [7.86, 8.2, 1.6], [9.74, 3.19, 10.34], [10.62, 1.82, 5.12], [5.67, 8.62, 9.83], [4.13, 0.58, 9.64], [8.1, 10.22, 4.61], [4.92, 3.42, 7.8], [8.82, 9.19, 7.99], [10.71, 9.76, 1.95]], "Zn": [[1.96, 3.41, 9.2], [3.31, 4.13, 0.71], [6.16, 3.55, 10.52], [3.81, 10.67, 4.3], [9.27, 5.01, 5.3], [5.66, 10.23, 6.61], [3.22, 2.89, 3.54], [2.93, 9.19, 7.62], [1.81, 1.64, 1.03], [4.98, 6.4, 1.43]]}}, "density": {"method": "The volume that VASP's r²SCAN+rVV10 gave after the learned potential's quench.", "known_error": "It was 4% from the measured density (root mean square) in 45 oxide glasses and dense films.", "g_per_cm3": 6.44}, "thermal_conductivity": {"method": "Calculated by the harmonic theory of Allen and Feldman, in r²SCAN+rVV10 without spin, by our plane-wave PAW DFT code. That relaxed the cell's atoms again at its volume, to 0.003 eV/Å, and found its force constants by perturbation theory, at 500 eV and Γ. They were interpolated to 4×4×4 wavevectors, with the long-ranged forces of the Born charges. A mode's diffusivity sums its couplings to the others by the heat flux, and we gave that sum's delta function a Gaussian's standard deviation of 0.99 meV, which is four spacings of the lower half of the modes. The modes have Bose–Einstein statistics, and the structure is frozen at every temperature. Anharmonicity, the long free paths of sound waves, any electrons' heat and a film's interfaces are left out.", "known_error": "It usually reads low, and it failed its check on films. For about 55 bulk oxide glasses at room temperature, it gave a median 0.8 of the measured value, and 0.65 to 1.1 for eight in ten. About a quarter of those were measured as diffusivities, which we multiplied by our own heat capacities. For 19 oxide and nitride films the median was 0.8 too, but that range was 0.5 to 1.6, and it predicted the changes between one laboratory's films no better than assuming none. In–Zn and In–Ga–Zn oxides read 0.45 to 0.75, and no oxide of Hf or Zr could be checked. Other temperatures are nearly unchecked, and the cold values can be much lower still, as Si₃N₄'s was at 100 K.", "at_300_k_w_per_m_k": 0.782, "along_x_y_and_z_at_300_k_w_per_m_k": [0.774, 0.809, 0.762], "by_temperature_w_per_m_k": {"100 K": 0.44, "150 K": 0.577, "200 K": 0.671, "250 K": 0.736, "300 K": 0.782, "400 K": 0.837, "500 K": 0.867, "600 K": 0.885}}, "dielectric_response": {"method": "Perturbation theory in r²SCAN+rVV10 by our DFT code, on a shifted 2×2×2 mesh, with the ions' part from the harmonic modes at Γ. One soft mode can dominate that part in a cell.", "known_error": "These weren't themselves checked against measurements. In 356 oxide cells both constants were a median 2% above those of a method in VASP, whose static constant erred by about 25% against measured oxides. That one was 1.6 to 1.8 times too high for five of nine films with much La or Zr, and only 0.4 to 0.6 of the four highest measured constants, those of Nb₂O₅, SrTa₂O₆, LaLuO₃ and a bismuth borate.", "electronic_dielectric_constant": 4.31, "static_dielectric_constant": 16.3, "mean_born_charges_e": {"In": 3.34, "O": -2.09, "Sn": 4.01, "Zn": 2.18}}, "notes_on_the_results": {"remarks": ["1 of the 6 melts showed Bragg peaks at first, and ended amorphous only when cooled again, faster."]}, "run_times": ["r²SCAN+rVV10 relaxation, perturbation theory with a field and Allen–Feldman sums in our DFT code (102 atoms): 633 s on 16 vCPUs (AMD EPYC)."]}